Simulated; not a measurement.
{"formula": "Sc3Ni2Cu", "space_group": "P4/mmm", "property": "optical response and colour of a metal", "method": {"name": "r²SCAN", "program": "dft", "known_error": "In our tests on 21 metals, its reflectance near 633 nm missed the measured one by 4 percentage points in the median, but by 19 to 28 in copper, TiN and AuAl₂, and in an earlier test by 38 in VN."}, "notes": ["The spectrum is that of independent particles, without local fields or spin–orbit coupling. The free electrons' damping isn't calculated, but taken as 0.1 eV. The transitions between bands are smeared by 0.1 eV, and their lifetimes, which would smooth peaks and dips, are left out.", "A reflectance is a flat surface's at normal incidence, and the colour is that of its mirror reflection in daylight. They and ε are means over polarisations. The film is free-standing and has that mean ε, and the sunlight is AM1.5G. The sphere is far smaller than the wavelength, and a value for a range is a mean over photon energy. The dip is the lowest clear local minimum from 390 to 750 nm, and its place is only rough.", "The lowest plasmon is taken as the first energy at which ε₁ rises through zero with an ε₂ under 2, or under 5 if that zero is sharp. The strongest peak of energy loss can lie far higher. Over 8 eV ε₁ often grazes zero, so the plasmon can be many eV wide, and another zero could have counted. Its energy hasn't been tested against measurement."], "structure": {"cell": {"a": 3.168, "c": 9.579}, "sites": [["Sc", "1a", 0, 0, 0], ["Sc", "2g", 0, 0, 0.3254], ["Ni", "2h", 0.5, 0.5, 0.1625], ["Cu", "1d", 0.5, 0.5, 0.5]], "relaxed_in": "r²SCAN", "starting_structure": "a calculated one from the Alexandria database"}, "values": {"unscreened_plasma_energy_of_free_electrons_eV": 5.84, "least_unscreened_plasma_energy_over_polarisations_eV": 5.0, "polarisation_of_plasmon_and_onset": "across c", "lowest_plasmon_eV": 13.8, "interband_onset_eV": null, "reflectance_percent": {"450 nm": 34, "550 nm": 33, "633 nm": 38, "650 nm": 41}, "permittivity_at_633_nm": {"ε1": -0.96, "ε2": 5.9}, "dip_in_reflectance": {"wavelength_nm": 570, "reflectance_percent": 33}, "interband_ε2": {"0.5 eV": 37, "0.75 eV": 26, "1 eV": 15, "1.25 eV": 9.1, "1.5 eV": 5.7, "2 eV": 5.7, "3 eV": 9.1, "5 eV": 9.2}, "plasmonic_quality_−ε1/ε2_at_633_nm": 0.16, "colour_CIELAB": {"L*": 65, "a*": 3, "b*": 0, "C*": 3}, "sunlight_absorbed_by_an_opaque_piece_percent": 40, "daylight_through_a_10_nm_film_percent": 50, "width_of_hyperbolic_range_eV": 0.0, "absorption_of_a_small_sphere_in_water_um2_per_um3": {"400 to 700 nm": 23, "700 to 1350 nm": 8.9}, "mean_interband_ε2_from_800_to_2500_nm": 17}, "ground_state": {"method": "r²SCAN", "program": "dft", "energy_above_hull_meV_per_atom": 0, "magnetic_order": "none"}, "notes_on_the_results": {"notes": ["The free electrons' plasma energy is 5.84 eV (6.2 across c and 5.0 along c). The plasmon is given for light polarised across c, where the crystal conducts best. That polarisation's ε₁ first rises through zero at 1.96 eV, but with an ε₂ of 5.8 that is too damped to count as a plasmon. The lowest zero that is sharp, or has little loss, is the plasmon at 13.80 eV.", "Up to 8 eV, the mean ε₂ of the transitions between bands has a local peak of 13 at 3.7 eV. For light polarised across c, the ε₂ of the transitions between bands is already over 1 at 0.3 eV, the lowest energy that is looked at, so no onset is given. A clear window, in which it stays under 1 just above the plasmon, is looked for only where the plasmon lies under 5 eV.", "At 633 nm, by axis, ε is −0.09 + 5.8i across c and −2.7 + 6.2i along c. Depending on the polarisation, it reflects 33% across c and 46% along c, a contrast of 13 points.", "Between 0.5 and 5 eV, a small sphere of it in water absorbs with its most prominent peak at 1.79 eV, where its cross-section for each volume is 36 μm² per μm³ and ε is −3.2 + 4.8i for the polarisation that absorbs most. By 5 eV that cross-section has risen further, to 56. The sphere's plasmon needs ε₁ near −3.5 and a small ε₂.", "From 3.97 eV to 4.29 eV, ε₁ is negative for one polarisation and positive for another, and that is the widest of several such stretches. But to count as hyperbolic it has to be larger in size than ε₂ in both, and no such range is 0.05 eV wide. Within that stretch it comes nearest at 4.09 eV, where ε is 0.93 + 12i across c and −0.86 + 12i along c."]}, "run_times": {"this_property": ["r²SCAN single point with independent-particle optics (6 atoms, 588 k-points, 55 empty bands, k·p interpolation between the k-points): 18 min on 4 vCPUs (AMD EPYC)."]}}